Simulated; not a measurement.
{"formula": "K3B6O10Cl", "space_group": "R3m", "property": "relaxed structure and ground state", "method": {"name": "rVV10", "program": "VASP 6.6.1", "in_general": "The crystal is relaxed with density functional theory in VASP, a plane-wave PAW code, using rVV10, a nonlocal van der Waals functional, with spin. DFT starts from a learned potential's guess (PET-MAD or PET-OMat) where that lies near the starting structure, and from the starting structure too where the guess goes far. A few collinear magnetic orders are tried wherever a moment survives, and the relaxation keeps the starting symmetry unless such an order lowers it. All this is at 0 K, for perfectly ordered crystals, without zero-point energy, spin–orbit coupling or a Hubbard U. VASP gives the energies, forces and stresses, and our own optimiser moves the atoms and the cell, with the stress corrected for the finite cutoff."}, "structure": {"cell": {"a": 10.128, "c": 8.851}, "sites": [["K", "9b", 0.1532, 0.8468, 0], ["B", "9b", 0.1511, 0.8489, 0.553], ["B", "9b", 0.2459, 0.7541, 0.334], ["O", "3a", 0, 0, 0.6567], ["O", "9b", 0.2239, 0.7761, 0.4931], ["O", "18c", 0.0984, 0.4308, 0.2553], ["Cl", "3a", 0, 0, 0.2092]], "relaxed_in": "rVV10", "starting_structure": "a measured one from the Crystallography Open Database", "before_relaxation": {"space_group": "R3m", "cell": {"a": 10.062, "c": 8.836}, "sites": [["K", "9b", 0.1538, 0.8462, 0], ["B", "9b", 0.1508, 0.8492, 0.5546], ["B", "9b", 0.2459, 0.7541, 0.336], ["O", "3a", 0, 0, 0.6602], ["O", "9b", 0.2232, 0.7768, 0.4936], ["O", "18c", 0.0991, 0.4316, 0.2577], ["Cl", "3a", 0, 0, 0.2112]]}}, "values": {"volume_Å3_per_atom": 13.1, "density_g_per_cm3": 2.39, "formation_energy_eV_per_atom": -2.494, "band_gap_eV": 5.09, "least_direct_gap_eV": 5.09, "magnetic_order": "none"}, "measured": ["Measured at an unlisted temperature: a = 10.062 Å and c = 8.836 Å (Wu et al., Journal of the American Chemical Society, 2011; COD 4106144). The relaxed volume is 1.5% larger. In the measured cell, the relaxed fractional coordinates put every atom within 0.02 Å of its measured place."], "notes_on_the_results": {"notes": ["Relaxed K₃B₆O₁₀Cl: space group R3m, 20 atoms in the primitive cell, 13.10 Å³ per atom, 2.39 g/cm³", "Neighbours: K has 6 O (4 at 2.78 and 2 at 2.85 Å) and 2 Cl at 3.26 and 3.34 Å. B1 has 3 O (2 at 1.37 and 1 at 1.38 Å). B2 has 4 O (1 at 1.46, 2 at 1.48 and 1 at 1.54 Å). O1 has 3 B at 1.54 Å. O2 and O3 have 2 B at 1.37 to 1.48 Å (124 to 128° apart) and 2 K at 2.78 to 2.85 Å. Cl has 6 K (3 at 3.26 and 3 at 3.34 Å). The shortest K–B distance is 3.14 Å.", "Formation energy: −2.494 eV per atom, from bcc K (space group Im-3m), α-rhombohedral B (space group R-3m), O₂ molecules and Cl₂ molecules.", "Magnetism: no moments survive from a start with parallel spins.", "Band gap (rVV10): 5.09 eV, direct, at Γ."]}, "run_times": {"this_calculation": ["VASP, rVV10 single point, 2 runs (20 atoms): 42 s (3×3×3 k-mesh, spin-polarised, light settings) and 81 s (100 k-points) on 32 vCPUs.", "The learned potential PET-OMat, finite-difference Hessian to precondition DFT's relaxation (20 atoms): 12 s on 4 vCPUs (Intel Xeon).", "VASP, rVV10 relaxation (20 atoms, 3×3×3 k-mesh, 4 steps): 77 s on 32 vCPUs (AMD EPYC).", "VASP, rVV10 single point with band energies (20 atoms, 54 k-points, bands at 42 k-points): 70 s on 32 vCPUs (AMD EPYC).", "Together these used 2.4 vCPU-hours."]}}